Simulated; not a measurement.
{"film": "amorphous InGaZnO₄ of low density (5.24 g/cm³)", "defect": "one added H", "method": "Plane-wave PAW DFT in VASP 6.6.1, with the potentials In_d, Ga_d_GW, Zn, O and H, at 450 eV, in a periodic amorphous cell of about 72 metal atoms, made self-consistent at the one k-point (¼, ¼, ¼). Each run begins with a rough one in PBEsol, which in a charged cell gives a BRMIX warning, as it starts from neutral atoms. Every run is a single point at a structure that r²SCAN relaxed in our DFT code, in a cell that a learned potential had quenched. A defect's structure is a minimum from a search about one site. It needn't be the lowest there, nor its charge the stable one. The cell has one defect for about 100 O, and a uniform background cancels any charge. Its O are matched to the perfect film's by the least movement, which also names any vacant site, and a distance from the defect is from the nearest of that site and its H. r²SCAN and LAK are meta-GGAs, and HSE06 is a screened hybrid. A shift is a core electron's binding energy, as XPS sees it, less its element's mean in the perfect cell. An initial-state shift has no hole, and is that of the depth of r²SCAN's 1s level, for the metals too. A shift with the hole comes from the cost in total energy of taking an electron from one atom's O 1s, In 3d, Ga 2p or Zn 2p shell and out of the cell, while the valence electrons relax, without spin, and the atoms and the other core electrons are held. That cost less the 1s level's depth is set against its mean over eight O, or two atoms of that metal, drawn at random from the perfect cell, and the difference is added to the initial-state shift. A defect's cell is aligned with the perfect one on the levels of the half of the atoms that lie furthest from the defect. The atoms described are any hydroxyl's O, the nearest metal to any H on metal and, where electrons are trapped, the nearby metal or pair of metals whose spheres gain most s electrons in r²SCAN. Beside an H, those must also match the metals that hold the electrons in our DFT code. If that leaves no O or no metal, the most changed one is added, which is that within 4 Å whose 1s level the defect moves most, up or down. In, Ga and Zn count as bonded to O within 2.65, 2.35 and 2.5 Å, and to H within 2.45, 2.2 and 2.25, and H to O within 1.3.", "film's_making": "The film is modelled by 8 cubic, periodic and stoichiometric cells of 168 atoms, with no surface and no hydrogen of their own. A learned potential cooled each from a melt, at 10 K/ps from 1,900 to 700 K, in a swollen box that it then released, which left it less dense, with wider voids. r²SCAN relaxed the cells to zero pressure, though a cube keeps a shear stress of about 1 GPa, and aged them: it put a vacancy (neutral, and +2) or a proton at each O, or a hydride beside each metal atom, relaxed, undid that and relaxed again, and kept any form that was over 0.04 eV lower with no O–O or metal–metal bond. A wider search can still find lower ones. A sputtered or ALD film isn't made so, and its structure may differ.", "known_errors": "An initial-state shift can have the wrong sign beside a defect: in our first 450 or so defects, r²SCAN's hole added 0.4 to 1.0 eV at a hydroxyl, and took 0.3 to 1.0 eV from a metal with trapped electrons, 0.2 ± 0.1 from a hydride's metal and 0.1 ± 0.2 from an O beside a vacancy. Beside a charged defect that was alone, with no free carriers, the shifts would be roughly 0.2 eV higher for each positive charge and lower for each negative one, which can be 100% of them, and that isn't added. The few drawn atoms leave the zero of the shifts with a hole unsure by about 0.04 eV, or 8% of a shift of 0.5 eV. In five defects' cells, a cutoff of 600 eV or four k-points moved r²SCAN's shifts by at most 0.01 eV, or 2% of their mean size. Between gases, such shifts were within about 5% of those of PySCF with all electrons, though each metal had only two or three gases. No larger cell was tried, and no second code has repeated a film.", "lab_check": "Against hydroxyls' measured O 1s shifts in eight crystalline hydroxides and oxyhydroxides, r²SCAN's were 14% (0.16 eV) off on average, mostly too small, which passes our bar of 25%. LAK's and HSE06's were 12% off. In amorphous InGaZnO₄, ZnGa₂O₄ and ZnAl₂O₄, seven separations of O 1s from a metal's line, less the same in that metal's own oxide, were 92% (0.23 eV) off in r²SCAN, which misses that bar, though the sources themselves scatter by 0.1 to 0.3 eV. The shifts of metal–metal bonds in GaSe and InSe had the right sign and were 33% too small, but are too few for a test. No shift at a vacancy or a hydride was checked.", "series": "XPS shifts: added H atoms in amorphous InGaZnO₄ of low density (5.24 g/cm³)", "cell": {"name": "cell 7, site 142", "atoms_with_no_defect": "In24 Ga24 Zn24 O96", "side_Å": 13.43, "film's_density_g/cm³": 5.24}, "charge": "−1", "hydrogen_is": "a hydroxyl", "atoms_within_4_Å_of_the_defect_or_described_below,_by_their_numbers_in_this_cell,_xyz_in_Å": "H 168: 0.00 0.00 0.00; O 144: -0.13 -0.96 0.01; O 142: -0.51 2.05 0.76; O 157: 2.23 0.23 -1.12; O 78: 1.50 0.15 2.08; Ga 41: -0.04 1.11 2.32; In 4: -2.02 -1.43 0.98; In 16: 1.42 -1.63 -1.68; In 1: 1.13 -1.89 1.85; O 86: -1.33 -0.22 2.58; Zn 64: 2.77 0.75 0.73; Zn 58: -2.39 1.77 -0.04; Ga 37: 0.71 3.11 -0.24; O 138: -3.24 0.16 0.30; Ga 32: 1.64 1.16 -2.56; O 164: 0.70 2.63 -2.02; O 110: 1.76 -2.96 0.15; O 145: 0.97 -0.32 -3.44; O 146: -0.28 -2.74 -2.37; O 91: 2.41 2.73 0.32; In 7: -3.63 -3.32 -0.02", "about_this_form": ["Its H is bonded as at charge +1, and metals nearby trap the two further electrons. Except in Ga-rich films with no In, such forms nearly always lie over their site's form at +1 in HSE06, even with the Fermi level at the conduction edge.", "The film doesn't go back once this defect is undone, so its changes include a lasting rearrangement."], "atoms": [{"line": "O 1s of atom 144", "is": "a hydroxyl's O", "neighbours_(and_how_many_O_each_metal_has)": "In at 2.18 Å (3 O), In at 2.38 Å (6 O), In at 2.42 Å (5 O); H at 0.969 Å", "from_the_defect_Å": 0.97, "in_the_perfect_film": "Zn at 1.97 Å (4 O), In at 2.05 Å (5 O), In at 2.06 Å (5 O)", "moved_from_there_Å": 2.68, "initial-state_shift_in_r²SCAN_eV": 0.62, "of_which_the_change_from_the_perfect_film_eV": 1.12, "shift_with_the_hole_eV": {"r²SCAN": 0.96, "LAK": 1.13, "HSE06": 0.95}}, {"line": "In 3d of atom 4", "is": "a metal with a share of the trapped electrons", "neighbours": "O at 2.11, 2.12 and 2.18 Å; nearest metal In at 2.67 Å", "from_the_defect_Å": 2.66, "in_the_perfect_film": "O at 2.06, 2.10, 2.11, 2.13 and 2.25 Å; nearest metal Ga at 2.86 Å", "moved_from_there_Å": 1.06, "s_electrons_gained_in_r²SCAN": 0.16, "initial-state_shift_in_r²SCAN_eV": 0.36, "of_which_the_change_from_the_perfect_film_eV": 0.57, "shift_with_the_hole_eV": {"r²SCAN": -0.14, "LAK": -0.12, "HSE06": -0.17}}, {"line": "In 3d of atom 7", "is": "a metal with a share of the trapped electrons", "neighbours": "O at 2.10, 2.12, 2.16 and 2.27 Å; nearest metal In at 2.67 Å", "from_the_defect_Å": 4.92, "in_the_perfect_film": "O at 2.05, 2.07, 2.12, 2.17 and 2.18 Å; nearest metal Zn at 2.85 Å", "moved_from_there_Å": 0.21, "s_electrons_gained_in_r²SCAN": 0.07, "initial-state_shift_in_r²SCAN_eV": -0.12, "of_which_the_change_from_the_perfect_film_eV": 0.35, "shift_with_the_hole_eV": {"r²SCAN": -0.57, "LAK": -0.61, "HSE06": -0.62}}], "other_atoms_within_4_Å": {"columns": "the atom (and its neighbours), its distance from the defect in Å, its initial-state shift in r²SCAN, and the change in that from the perfect film, in eV", "rows": ["O 142 (Ga2Zn2) 2.25 0.63 0.00", "O 157 (InGaZn) 2.51 -0.31 -0.02", "O 78 (InGaZn) 2.56 0.07 -0.18", "Ga 41 (4 O) 2.57 0.03 0.04", "In 16 (6 O, was 5 O) 2.73 0.08 -0.02", "In 1 (5 O, was 4 O) 2.88 0.40 0.05", "O 86 (InGa2) 2.91 0.46 -0.01", "Zn 64 (5 O) 2.97 -0.27 0.06", "Zn 58 (4 O) 2.98 0.08 0.04", "Ga 37 (4 O) 3.20 0.19 0.06", "O 138 (InGaZn) 3.25 -0.45 -0.10", "Ga 32 (4 O) 3.26 0.07 0.01", "O 164 (Ga2Zn) 3.39 0.45 0.06", "O 110 (In3Zn) 3.45 0.12 -0.11", "O 145 (In2GaZn) 3.59 0.13 -0.04", "O 146 (In2Zn2) 3.64 -0.28 -0.13", "O 91 (InGaZn) 3.66 0.06 -0.03"]}, "initial-state_shifts_in_r²SCAN_of_the_cell's_95_O_other_than_a_hydroxyl's": {"mean_change_from_the_perfect_film_of_the_10_within_4_Å_eV": -0.06, "greatest_eV": {"here": 0.87, "at_the_same_sites_in_the_perfect_film": 0.86}, "number_over_+0.8_eV": {"here": 2, "at_the_same_sites_in_the_perfect_film": 1}}, "rough_addition_to_the_shifts_beside_the_defect_if_it_were_alone,_with_no_background_or_free_carriers,_as_a_point_charge_in_the_film's_calculated_static_permittivity_eV": -0.26, "mean_seconds_for_one_hole_on_16_vCPUs,_with_the_last_two_starting_from_r²SCAN's_orbitals": {"the start in PBEsol": 261, "r²SCAN": 430, "LAK": 449, "HSE06": 2420}, "run_times": ["r²SCAN ground state, with core levels and field gradients, in VASP, 2 runs (168 to 169 atoms): 525 to 754 s each on 16 vCPUs (AMD EPYC, Intel Xeon).", "single points with a core hole in r²SCAN, then LAK, then HSE06, in VASP, 3 runs (169 atoms): 3,206 to 3,958 s each on 16 vCPUs (AMD EPYC, Intel Xeon).", "LAK ground state, with core levels and field gradients, in VASP (169 atoms): 1,137 s on 16 vCPUs (AMD EPYC).", "HSE06 ground state, with core levels and field gradients, in VASP (169 atoms): 4,476 s on 16 vCPUs (AMD EPYC)."]}